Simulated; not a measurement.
{"material": "amorphous SiO₂/largely crystalline HfO₂ with an oxide layer of 75% V and 25% Sr", "family": "dipole layers between amorphous silica and largely crystalline hafnia", "design": {"dopant": "V", "codopant": "Sr", "share": 25}, "added_cations_1e14_per_cm2": {"Sr": 1.81, "V": 5.44}, "method": "Learned potentials made this structure. NEP89 quenched the two films, and PET-MAD relaxed them, and then, with every mass set to 25 u, melted the middle of the stack at 5000 K, held it at 3200 K for 4.5 ps, cooled it to 1400 K in 9 ps and then to 100 K, and relaxed it. r²SCAN at 500 eV (PAW, Γ point, dipole correction) then relaxed it for up to 12 steps, towards 0.12 eV/Å. Atoms tagged 0 stayed where the potentials put them, and those tagged 2 moved as one body. The undoped stacks' and crystalline oxides' values were calculated beforehand in the DFT code, with the same PAW files. A threshold shift is the vacuum step of a blank, which is the same stack with a layer of HfO₂, less this stack's.", "check_against_measurements": "This method missed its check: for six elements, differences between mean shifts were 0.32 V off, where 0.25 was allowed and predicting no change gives 0.44. That supports a large change's direction, and not its size. The other quantities are unchecked. Measured with Sr alone, in other stacks: the most negative of five caps of unknown dose (Kirsch et al., Applied Physics Letters, 2008), whose shifts were 0.25 to 0.6 V in size (Sivasubramani et al., VLSI Symposium 2007). No measured shift was compared for V.", "limits": "There is no silicon channel, gate metal or fixed charge, and the layer was put at the interface by hand. The potentials have no explicit long-range electrostatics. PET-MAD's energies favour large dipoles more than r²SCAN's do, so it probably exaggerates differences between layers. The slab's free faces can set its gap. The melt's height is fixed by an assumed volume for each oxide, which the added thickness mostly repeats.", "note": "This is one small glass. Its step scatters from glass to glass by 0.6 to 1.2 V, depending on the layer, so only the mean of many is a prediction. A state's shares are as the DFT code divides it among the atoms, and another division would give other shares.", "zero_of_the_shifts": "The blank only adds HfO₂ to HfO₂, which should shift nothing, yet its vacuum step lies 0.26 ± 0.05 V from that of the stack with no layer, for an unknown cause. So the zero of these shifts is unsure by about that much, and those from the blank were mostly more negative than the measured ones.", "threshold_shift_of_all_cells_V": {"mean": -0.378, "standard_error": 0.071, "cells": 126, "mean_from_the_stack_with_no_layer": -0.111}, "r2SCAN": {"vacuum_step_hafnia_less_silica_eV": -1.792, "slab_gap_eV": 2.077, "highest_filled_state_shares": {"O": 0.96, "Si": 0.03, "Hf": 0.01, "V": 0.01, "Sr": 0.0}, "lowest_empty_state_shares": {"O": 0.25, "Si": 0.0, "Hf": 0.03, "V": 0.72, "Sr": 0.0}, "threshold_shift_V": 0.369, "largest_force_left_eV_per_angstrom": 0.102, "dopants": {"Sr": {"effective_coordination_number": 5.57, "oxygen_bond_angstrom": 2.563, "share_of_its_oxygens_on_Si": 0.09, "share_of_its_oxygens_on_Hf": 0.45}, "V": {"effective_coordination_number": 3.81, "oxygen_bond_angstrom": 1.715, "share_of_its_oxygens_on_Si": 0.13, "share_of_its_oxygens_on_Hf": 0.52}}, "Si_O_Si_bridges": 45, "oxygens_on_one_Si": 6, "O_O_bonds": 0}, "structure_from_the_learned_potentials": {"cell_angstrom": [10.5, 10.5, 30.0], "elements": "O O Si O O O O O O Si Si O Si Si Si O O O Si O O O Si O O O Si Si O O Si O O O Si O Si O O Si O O O O O Si O Si O Si Si O O Si Si Si O O O O O Si O O O O Si Si O O O O Hf Hf O Hf O O Hf O Hf O O Hf Hf O Hf O Hf O O O O O O Hf O O O O O Hf O Hf O O Hf Hf O O Hf O O O O O O O O O Hf O O O O Hf O O Hf Hf Hf O O Hf O Hf Hf O O O O O Hf O O V O O Sr V V O O O O O O V O O O O O O O V O Sr V", "tags": "1000010001111101010001000001111010010001110111011001110010010001001010101112121211112221212222111111221111212121222121221211221211112222222211221111111111111111111111111", "positions_angstrom": [[5.26, 4.707, 10.216], [2.27, 1.735, 8.462], [4.449, 5.534, 6.264], [8.019, 7.15, 5.272], [8.524, 3.012, 6.496], [0.548, 4.483, 10.527], [5.318, 6.712, 5.524], [0.569, 9.319, 8.712], [6.514, 10.289, 7.762], [3.067, 0.79, 9.575], [0.244, 8.085, 11.977], [5.684, 8.649, 9.654], [1.106, 2.215, 14.265], [0.661, 0.758, 11.465], [6.81, 8.898, 8.58], [7.347, 8.209, 14.729], [5.598, 1.404, 5.899], [8.321, 9.052, 9.211], [6.651, 0.181, 6.164], [6.735, 7.722, 7.47], [9.37, 0.597, 7.915], [0.133, 9.709, 11.674], [8.494, 4.187, 7.609], [1.124, 5.967, 8.387], [9.398, 8.479, 6.963], [2.342, 7.92, 7.241], [1.857, 1.486, 6.874], [9.885, 3.369, 10.227], [4.506, 1.146, 10.254], [1.702, 7.587, 12.617], [7.463, 3.249, 12.138], [7.057, 4.287, 8.309], [4.055, 5.843, 12.406], [2.818, 5.676, 6.17], [5.484, 4.293, 8.654], [3.454, 4.208, 17.323], [4.62, 2.615, 6.397], [8.17, 0.663, 5.727], [8.886, 5.684, 7.193], [5.472, 8.485, 11.233], [9.589, 7.708, 13.051], [6.167, 7.027, 11.567], [1.88, 10.378, 6.642], [3.905, 8.328, 11.586], [10.263, 1.806, 10.576], [1.003, 5.954, 9.996], [4.791, 5.529, 7.86], [3.019, 6.996, 11.837], [5.903, 9.939, 11.86], [1.972, 9.331, 7.876], [1.638, 6.504, 6.921], [8.573, 3.779, 11.077], [0.968, 1.512, 12.831], [5.489, 5.511, 11.643], [9.27, 1.555, 6.592], [6.573, 7.714, 5.85], [0.063, 7.147, 10.637], [0.367, 1.914, 6.315], [4.869, 4.063, 5.664], [6.705, 2.002, 11.384], [4.868, 2.918, 7.998], [9.285, 6.987, 6.31], [3.149, 9.836, 8.868], [6.44, 4.499, 12.466], [9.59, 3.572, 8.637], [6.321, 9.27, 5.377], [5.448, 1.008, 11.594], [9.541, 9.507, 8.219], [2.112, 0.631, 10.829], [3.066, 2.214, 6.077], [2.503, 6.303, 10.476], [0.346, 6.641, 5.919], [4.994, 4.464, 20.608], [8.321, 4.398, 20.496], [10.097, 0.423, 21.028], [3.107, 0.684, 23.191], [6.652, 0.402, 21.156], [8.357, 9.776, 22.712], [6.61, 7.098, 19.314], [6.606, 7.371, 24.726], [10.148, 1.664, 18.962], [6.539, 8.481, 20.793], [4.785, 3.039, 19.199], [8.305, 9.672, 20.609], [10.107, 5.932, 23.202], [3.103, 4.558, 24.676], [8.36, 3.267, 24.299], [3.082, 7.841, 16.996], [4.858, 8.519, 24.296], [2.882, 8.464, 20.06], [1.358, 7.048, 22.91], [4.856, 1.802, 22.905], [4.858, 7.05, 22.908], [3.105, 9.808, 24.659], [8.24, 0.759, 19.259], [6.374, 1.73, 19.618], [6.659, 3.185, 21.072], [0.779, 2.947, 17.718], [7.62, 0.926, 15.306], [10.49, 8.33, 20.569], [10.106, 7.37, 24.725], [3.107, 5.931, 23.202], [9.956, 3.248, 20.227], [1.25, 4.619, 20.606], [6.377, 1.891, 17.512], [9.971, 5.676, 21.078], [6.606, 5.934, 23.199], [5.508, 3.827, 17.432], [10.111, 2.117, 24.719], [8.099, 4.027, 16.234], [8.357, 8.522, 24.297], [1.318, 6.112, 19.203], [8.362, 4.526, 22.719], [1.361, 1.802, 22.9], [1.353, 9.774, 22.712], [8.437, 8.041, 19.277], [6.609, 9.814, 24.668], [3.114, 0.326, 21.128], [4.862, 9.775, 22.713], [10.112, 4.56, 24.676], [1.436, 9.868, 20.575], [3.107, 2.114, 24.726], [6.651, 5.788, 20.941], [2.206, 3.064, 19.837], [4.853, 4.524, 22.72], [4.856, 3.267, 24.3], [7.201, 4.026, 18.768], [6.608, 4.561, 24.67], [3.24, 6.995, 18.674], [4.727, 9.536, 20.506], [9.118, 2.525, 15.191], [3.16, 5.431, 21.042], [8.356, 7.051, 22.908], [10.109, 0.683, 23.192], [6.607, 2.12, 24.722], [1.357, 8.518, 24.297], [6.607, 0.685, 23.194], [3.11, 7.368, 24.728], [10.106, 9.812, 24.667], [8.358, 1.802, 22.906], [6.737, 6.242, 17.179], [9.153, 1.619, 17.17], [1.36, 3.266, 24.298], [1.357, 4.522, 22.717], [5.044, 8.168, 18.795], [7.593, 0.723, 16.95], [8.134, 2.771, 13.5], [9.141, 6.46, 15.913], [1.484, 9.887, 16.51], [8.287, 5.515, 17.031], [2.472, 2.916, 18.043], [4.292, 0.32, 15.315], [2.673, 2.446, 14.614], [2.989, 1.486, 17.491], [5.048, 0.342, 19.181], [7.209, 9.659, 17.308], [5.199, 3.013, 15.52], [8.955, 7.898, 14.72], [4.727, 1.587, 12.946], [9.802, 9.079, 15.447], [0.256, 8.056, 17.96], [9.063, 5.711, 18.657], [0.951, 0.187, 18.813], [4.923, 5.668, 18.942], [0.179, 3.526, 14.404], [4.307, 1.83, 14.644], [0.316, 1.214, 15.265], [5.331, 8.7, 16.194], [10.226, 7.243, 19.228]]}, "structure_after_r2SCAN": {"cell_angstrom": [10.5, 10.5, 30.0], "elements": "O O Si O O O O O O Si Si O Si Si Si O O O Si O O O Si O O O Si Si O O Si O O O Si O Si O O Si O O O O O Si O Si O Si Si O O Si Si Si O O O O O Si O O O O Si Si O O O O Hf Hf O Hf O O Hf O Hf O O Hf Hf O Hf O Hf O O O O O O Hf O O O O O Hf O Hf O O Hf Hf O O Hf O O O O O O O O O Hf O O O O Hf O O Hf Hf Hf O O Hf O Hf Hf O O O O O Hf O O V O O Sr V V O O O O O O V O O O O O O O V O Sr V", "tags": "1000010001111101010001000001111010010001110111011001110010010001001010101112121211112221212222111111221111212121222121221211221211112222222211221111111111111111111111111", "positions_angstrom": [[5.244, 4.661, 10.226], [2.27, 1.735, 8.462], [4.449, 5.534, 6.264], [8.019, 7.15, 5.272], [8.524, 3.012, 6.496], [0.516, 4.413, 10.529], [5.318, 6.712, 5.524], [0.569, 9.319, 8.712], [6.514, 10.289, 7.762], [3.037, 0.783, 9.592], [0.183, 8.018, 11.944], [5.678, 8.621, 9.644], [0.823, 1.885, 14.285], [0.575, 0.702, 11.391], [6.81, 8.898, 8.58], [6.9, 8.023, 14.361], [5.598, 1.404, 5.899], [8.32, 9.052, 9.212], [6.651, 0.181, 6.164], [6.735, 7.722, 7.47], [9.37, 0.597, 7.915], [0.109, 9.637, 11.623], [8.494, 4.187, 7.609], [1.124, 5.967, 8.387], [9.398, 8.479, 6.963], [2.342, 7.92, 7.241], [1.857, 1.486, 6.874], [9.853, 3.298, 10.216], [4.47, 1.122, 10.288], [1.649, 7.521, 12.599], [7.436, 3.17, 12.199], [7.057, 4.287, 8.309], [4.046, 5.81, 12.443], [2.818, 5.676, 6.17], [5.484, 4.293, 8.654], [2.751, 3.751, 17.31], [4.62, 2.615, 6.397], [8.17, 0.663, 5.727], [8.886, 5.684, 7.193], [5.44, 8.426, 11.214], [9.486, 7.673, 12.982], [6.137, 6.969, 11.539], [1.88, 10.378, 6.642], [3.864, 8.254, 11.552], [10.221, 1.715, 10.43], [0.977, 5.879, 9.987], [4.791, 5.529, 7.86], [2.982, 6.925, 11.833], [5.856, 9.871, 11.858], [1.972, 9.331, 7.876], [1.638, 6.504, 6.921], [8.56, 3.648, 11.122], [0.667, 1.54, 12.739], [5.474, 5.456, 11.652], [9.27, 1.555, 6.592], [6.573, 7.714, 5.85], [0.036, 7.075, 10.609], [0.367, 1.914, 6.315], [4.869, 4.063, 5.664], [6.635, 1.936, 11.484], [4.868, 2.918, 7.998], [9.285, 6.987, 6.31], [3.149, 9.836, 8.868], [6.434, 4.454, 12.486], [9.59, 3.572, 8.637], [6.321, 9.27, 5.377], [5.383, 0.932, 11.635], [9.541, 9.507, 8.219], [2.074, 0.634, 10.852], [3.066, 2.214, 6.077], [2.477, 6.184, 10.503], [0.346, 6.641, 5.919], [4.253, 3.889, 20.64], [7.568, 3.781, 20.612], [9.404, -0.134, 21.048], [2.371, 0.043, 23.213], [5.885, -0.26, 21.151], [7.621, 9.135, 22.734], [5.929, 6.376, 19.278], [5.87, 6.73, 24.747], [9.425, 1.045, 19.003], [5.881, 7.824, 20.759], [4.193, 2.511, 19.179], [7.628, 8.981, 20.6], [9.371, 5.291, 23.224], [2.367, 3.917, 24.698], [7.624, 2.626, 24.32], [2.468, 7.404, 16.908], [4.122, 7.878, 24.318], [2.187, 7.903, 20.02], [0.622, 6.407, 22.932], [4.12, 1.162, 22.927], [4.121, 6.409, 22.929], [2.369, 9.167, 24.681], [7.554, 0.099, 19.282], [5.63, 1.02, 19.577], [5.987, 2.532, 20.975], [-0.014, 2.437, 17.624], [7.065, 0.83, 15.16], [9.683, 7.823, 20.532], [9.369, 6.729, 24.747], [2.371, 5.29, 23.224], [9.207, 2.701, 20.151], [0.519, 4.1, 20.591], [6.0, 1.666, 17.636], [9.211, 5.083, 21.058], [5.87, 5.293, 23.221], [4.863, 3.506, 17.535], [9.375, 1.476, 24.74], [7.731, 3.603, 16.313], [7.621, 7.881, 24.319], [0.647, 5.647, 19.236], [7.626, 3.885, 22.741], [0.625, 1.161, 22.922], [0.616, 9.133, 22.734], [7.735, 7.388, 19.186], [5.873, 9.173, 24.69], [2.423, -0.286, 21.152], [4.126, 9.134, 22.735], [9.376, 3.919, 24.698], [0.736, 9.284, 20.596], [2.371, 1.473, 24.747], [5.844, 5.189, 21.073], [1.486, 2.611, 19.713], [4.116, 3.883, 22.741], [4.12, 2.626, 24.322], [6.531, 4.155, 18.897], [5.871, 3.92, 24.692], [2.562, 6.52, 18.565], [4.064, 8.906, 20.495], [8.881, 2.18, 15.305], [2.423, 4.817, 21.093], [7.62, 6.41, 22.93], [9.373, 0.042, 23.214], [5.871, 1.479, 24.743], [0.621, 7.877, 24.318], [5.871, 0.044, 23.215], [2.373, 6.727, 24.75], [9.37, 9.171, 24.689], [7.622, 1.161, 22.927], [6.1, 5.838, 17.028], [8.644, 0.892, 17.106], [0.624, 2.626, 24.32], [0.621, 3.882, 22.739], [4.395, 7.55, 18.779], [6.971, 0.413, 16.755], [8.081, 2.683, 13.572], [8.464, 6.069, 15.432], [0.886, 9.487, 16.533], [7.745, 5.232, 16.725], [1.693, 2.468, 17.922], [4.223, 0.031, 15.37], [2.4, 1.896, 14.635], [2.273, 1.042, 17.42], [4.291, -0.294, 19.11], [6.495, 9.364, 17.022], [4.763, 2.786, 15.616], [8.494, 7.677, 14.495], [4.59, 1.415, 12.988], [9.189, 8.726, 15.518], [-0.278, 7.689, 17.945], [8.76, 5.394, 18.099], [0.338, -0.299, 18.867], [4.137, 5.106, 18.954], [0.02, 3.206, 14.726], [4.089, 1.506, 14.671], [-0.055, 0.763, 15.076], [4.802, 8.083, 16.032], [9.601, 6.762, 19.084]]}, "run_times": ["melt and quench of 2 cells with the learned potential PET-MAD, 64 runs (169 atoms): 2,301 to 7,429 s each on 4 vCPUs (AMD EPYC, Intel Xeon).", "r²SCAN relaxation, 128 runs (169 atoms): 111 to 795 s each on 16 vCPUs (AMD EPYC, Intel Xeon).", "HSE06 single point, 4 runs (169 atoms): 723 to 1,147 s each on 16 vCPUs (AMD EPYC, Intel Xeon)."]}